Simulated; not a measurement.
{"formula": "MgCdSe2", "space_group": "R3m", "property": "point defect", "of": {"defect": "interstitial Se"}, "method": {"name": "HSE06 supercell at one k-point, with the atoms held where r²SCAN+rVV10 left them after a search in PBEsol, and corrected for its size", "program": "VASP 6.6.1, with our DFT code for the band gap and the permittivities, and pydefect 0.10.1 for the correction"}, "notes": ["Charges from +2 to −2 were calculated, in a supercell of 48 atoms whose images lie 11.3 Å apart. There, at one mean-value k-point, away from Γ, VASP relaxed 17 defect structures with PBEsol, and then, with r²SCAN+rVV10, the best at each charge that the defect held. A relaxation stops, often at its first step in the second functional, once it is predicted to gain under 4 meV more in the first or 8 meV in the second, and that gain is counted. One that runs out of steps may have up to 50 meV left. The size correction (after Kumagai and Oba) uses a static permittivity of 7.9 to 8.1 by axis.", "Only its likeliest places were calculated, so a lower one may have been missed. Only the nearest neighbours are listed, so longer bonds may be left out.", "The remaining notes are on the crystal's structure and ground state.", "The gap in r²SCAN+rVV10 is typically 20 to 30% too narrow, by our tests."], "caution": "Some of these results are doubtful; see the notes after them.", "values": {"host_band_gap_eV": 2.31, "stable_charges": [2, 0], "transition_levels": [{"charges": "+2/0", "above_valence_band_eV": 0.22, "below_conduction_band_eV": 2.09}]}, "structure": {"cell": {"a": 4.256, "c": 20.802}, "sites": [["Mg", "3a", 0, 0, 0], ["Cd", "3a", 0, 0, 0.4979], ["Se", "3a", 0, 0, 0.3709], ["Se", "3a", 0, 0, 0.8768]], "relaxed_in": "r²SCAN+rVV10", "starting_structure": "a calculated one from the Alexandria database"}, "ground_state": {"method": "r²SCAN+rVV10", "program": "our DFT code", "energy_above_hull_meV_per_atom": 15, "magnetic_order": "none"}, "notes_on_the_results": {"notes": ["VASP then ran HSE06 on four of the defect's structures and on the perfect cell, with the atoms held. Those are the states that were stable in r²SCAN or might become so, and the hybrid hasn't tested any other charge. The valence-band top is the perfect cell's highest level, moved by r²SCAN's step from its k-point to the true top, and the gap of 2.3 eV is HSE06's by our DFT code.", "As the Fermi level rises through the gap, the defect's charge goes from +2 to 0. (+2/0) lies 0.22 eV above the valence-band top and 2.09 eV below the conduction-band bottom. It takes more than one electron at once (negative U), and there the charge +1 lies 0.12 eV higher. No negative state was found to be stable in the gap (though the crossing (0/−2) lies only 0.36 eV inside the conduction band).", "Counting from the valence-band top, the study from r²SCAN+rVV10's energies, in the same gap, has (+2/+1) at 0.10 eV; (+1/0) at 0.19 eV.", "At a charge of 0, it has 1 Se at 2.41 Å and 3 Mg at 2.49 to 2.74 Å, and one Se atom has moved 1.3 Å away from it. At a charge of +2, it has 2 Se at 2.41 to 2.45 Å and 1 Mg at 2.66 Å, and one Mg atom has moved 1.6 Å away from it.", "That near the valence-band top, and at so high a charge, (+2/0) may not lie in the gap at all, given the error of the correction for the cell's size.", "Another form of this crystal is 1 meV per atom lower, so this one may be unstable to a distortion that this supercell can't hold."], "on_the_method": {"known_error": "This sort of defect wasn't checked systematically, but donors' levels deeper than 0.1 eV were 0.3 eV from measured ones on average, and anion vacancies' 0.5 eV."}}, "run_times": {"this_property": ["Our DFT code, r²SCAN single point, 2 runs (4 atoms): 6 s (108 k-points) and 9 s (392 k-points) on 4 vCPUs (AMD EPYC).", "Our DFT code, r²SCAN single point with band energies, 3 runs (4 atoms): from 6 s (108 k-points, bands at 3 k-points) to 9 s (108 k-points, bands at 68 k-points) on 4 vCPUs, summing to 21 s.", "Our DFT code, HSE06 single point (4 atoms, 108 k-points): 11 s on 16 vCPUs (Intel Xeon).", "Our DFT code, r²SCAN DFPT Γ-point phonons, permittivity and Born charges with their ground state (4 atoms, 196 k-points, further k-points of its own for the field's response): 69 s on 4 vCPUs (Intel Xeon).", "pydefect, finite-size charge corrections, 19 runs: 1 to 3 s each on 4 vCPUs, summing to 38 s.", "Its runs, timed or not, include those on the perfect crystal, and the semilocal search for the defect's structures."]}}